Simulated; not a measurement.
{"formula": "La2Rh2In", "space_group": "P4/mbm", "property": "surface energy and work function", "of": {"face": "(1 0 0)", "termination": "half a plane of In, with Rh at 1.04 Å beneath it as cut"}, "method": {"name": "r²SCAN on a slab", "program": "dft", "known_error": "In our r²SCAN tests, work functions were 0.2 eV too low on average and up to 0.7 (37 faces of 16 crystals), and five elements' mean surface energies within 21% of measurement; compounds' are untested."}, "notes": ["The surface stress is rough: in our test on one face of a metal, it went from 0.8 to 1.9 N/m with the mesh and the thickness.", "The cut leaves half of one plane on each side, and a face that ends in a whole plane can have very different values.", "The slab is bare and stoichiometric. A learned potential (PET-OMat) chose its cut and starting positions, from which r²SCAN relaxed it, with its middle held. A reconstruction may have been missed, and no other thickness was tried."], "caution": "Some of these results are doubtful; see the notes after them.", "structure": {"cell": {"a": 7.676, "c": 3.969}, "sites": [["La", "4g", 0.1703, 0.6703, 0], ["Rh", "4h", 0.3639, 0.8639, 0.5], ["In", "2b", 0, 0, 0.5]], "relaxed_in": "r²SCAN", "starting_structure": "a calculated one from the Materials Project", "slab": {"atoms": 40, "thickness_A": 15.4, "surface_cell": {"a": 3.97, "b": 15.35, "gamma": 90.0}}}, "values": {"surface_energy_J_per_m2": 0.98, "work_function_eV": 3.43, "tensile_surface_stress_averaged_over_directions_N_per_m": 1.0, "outer_atoms_move_out_from_slab_middle_A": {"In": -0.15}}, "ground_state": {"method": "r²SCAN", "program": "dft", "energy_above_hull_meV_per_atom": 37, "magnetic_order": "none"}, "notes_on_the_results": {"notes": ["The cut breaks 13.1 La–In (3.47 Å), 13.1 La–Rh (3.09 Å), 9.8 La–La (3.70 to 4.03 Å), 6.6 Rh–In (2.98 Å) and 3.3 Rh–Rh (2.95 Å) bonds per nm², for the two new faces together.", "Another cut of this face, which the learned potential puts about as low or lower, wasn't calculated to the end or failed a check."]}, "run_times": {"this_property": ["The learned potential PET-OMat, first guess at the structure, which DFT may not use (10 atoms): 11 s on 4 vCPUs (AMD EPYC).", "The learned potential PET-OMat, screening and relaxations of candidate slabs, 4 runs (at most 112 atoms): from 49 s (1 face) to 3.6 min (11 faces) on 16 vCPUs, summing to 6.5 min.", "r²SCAN relaxation in a fixed cell, 5 runs (cell with vacuum): from 79 s (30 atoms, 40 k-points, 6 steps) to 2.3 min (30 atoms, 40 k-points, 9 steps) on 16 vCPUs (AMD EPYC), summing to 8.8 min.", "r²SCAN single point, 9 runs: from 27 s (10 atoms, 1,008 k-points) to 2.1 min (40 atoms, 56 k-points, cell with vacuum) on 16 vCPUs (AMD EPYC), summing to 9.7 min.", "Together these used 6.7 vCPU-hours.", "These runs were for 5 cuts of its faces together."]}}